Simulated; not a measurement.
{"formula": "C12H12N4NiO4", "space_group": "Fddd", "property": "refractive index and optical absorption", "method": {"name": "r²SCAN+rVV10 by independent particles, moved to HSE06's gap, without excitons, local fields, phonons or spin–orbit coupling", "program": "dft", "known_error": "We have no test on magnets, and in our tests on 54 other crystals with direct gaps over 1.2 eV, it missed the refractive index measured below the gap by 3% on average."}, "notes": ["In a magnet one shift for all transitions is crude, and those within an ion's own shell, which colour many such crystals, are missing. Local fields would lower the index and the absorption most for light polarised perpendicular to its chains.", "The onsets share the error of HSE06's gap. In our tests on 44 magnetic insulators of 3d metals, HSE06 missed the measured gap, mostly an edge of absorption, by 0.7 eV on average, and was usually too wide.", "The remaining notes are on the crystal's structure and ground state.", "Without a U, the gap in r²SCAN+rVV10 of a compound with moments on an open d shell can be several times too narrow.", "r²SCAN+rVV10 can choose the wrong magnetic order, or give one to a crystal that really has none."], "structure": {"origin_choice": 2, "cell": {"a": 5.409, "b": 16.546, "c": 29.26}, "sites": [["Ni", "8a", 0.125, 0.125, 0.125], ["C", "16f", 0.125, 0.5782, 0.125], ["C", "16g", 0.125, 0.125, 0.2918], ["C", "32h", 0.0279, 0.0601, 0.2663], ["C", "32h", 0.034, 0.0626, 0.2194], ["O", "32h", 0.0814, 0.2935, 0.8754], ["N", "16g", 0.125, 0.125, 0.0549], ["N", "16g", 0.125, 0.125, 0.3377], ["H", "32h", 0.0339, 0.262, 0.4495], ["H", "32h", 0.0825, 0.0739, 0.3551], ["H", "32h", 0.045, 0.2573, 0.5335]], "relaxed_in": "r²SCAN+rVV10", "starting_structure": "a measured one from the Crystallography Open Database"}, "values": {"refractive_index_at_long_wavelengths": 1.73, "electronic_permittivity": 2.99, "refractive_index_at_589_nm": 1.77, "refractive_index_at_589_nm_by_polarisation": {"along a": 1.67, "along b": 1.72, "along c": 1.91}, "birefringence_at_long_wavelengths": 0.209, "birefringence_at_589_nm": 0.239, "abbe_number": 24, "onset_of_direct_absorption_at_1_per_μm_eV": 3.92, "onset_above_band_gap_eV": 0.26, "onset_of_direct_absorption_at_10_per_μm_eV": 4.94, "direct_absorption_at_589_nm_per_μm": 0, "efficiency_of_an_ideal_solar_cell_0.5_μm_thick_by_direct_absorption_percent": 0.2}, "ground_state": {"method": "r²SCAN+rVV10", "program": "dft", "energy_above_hull_meV_per_atom": 154, "magnetic_order": "antiferromagnetic"}, "notes_on_the_results": {"notes": ["Every transition is moved up by 1.17 eV, which makes the least direct gap 3.66 eV, as in HSE06. That is also its band gap.", "The transition across r²SCAN+rVV10's least direct gap is forbidden or nearly so: its Kane energy 2|p|²/m is under 0.01 eV. The first transition at that point whose mean Kane energy is 1 eV or more lies 1.48 eV higher.", "Some polarisation reaches 1 per μm at 3.71 eV, and at 4.60 eV all of them do, a spread of 0.89 eV. By axis, it is first reached at 3.87 eV along a, 4.46 eV along b and 3.71 eV along c. In between, the strongest absorption falls back to 0.29 per μm, at 3.84 eV.", "Up to 11 eV, the mean ε₂, smoothed by 0.1 eV, has 5 peaks, of which the lowest in energy and the most prominent are 3.9 at 5.4 eV, 4.3 at 6.7 eV, 1.3 at 8.4 eV and 1.3 at 9.3 eV."]}, "run_times": {"this_property": ["HSE06 single point with band energies (132 atoms, 4 k-points, bands at 1 k-point, spin-polarised): 97 s on 32 vCPUs (AMD EPYC).", "r²SCAN+rVV10 single point with independent-particle optics (132 atoms, 60 k-points, 336 empty bands, k·p interpolation between the k-points, spin-polarised): 4.3 h on 32 vCPUs (AMD EPYC).", "r²SCAN+rVV10 single point with independent-particle optics (132 atoms, 60 k-points, 1 k-point for the optics, 190 empty bands, spin-polarised): 10 min on 16 vCPUs (AMD EPYC).", "Together these used 143 vCPU-hours."]}}